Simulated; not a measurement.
{"formula": "Ni3OF5", "space_group": "P1", "property": "magnetic ground state among collinear orders", "method": {"name": "r²SCAN+U (U = 2.4 eV on Ni)", "program": "dft", "known_error": "On oxides and halides with a U in our tests, it told rightly whether a magnet has a net moment or is an antiferromagnet in 158 of 184, missed measured ordered moments by 0.3 μB on average, and gave an order to 10 of 11 that really have none. Its competing phases and elements may have used one too. Put on one zero, their energies agreed within 0.13 meV per atom in nine of ten, but about one magnetic run in fifty ended in another state."}, "notes": ["The moments are spins alone, and a site's is that within a sphere whose radius is about 0.4 of its atom's shortest bond.", "A label such as Ni1 counts that element's sites, in the structure's order.", "In our tests on five chlorides and bromides, the gap in r²SCAN with a U was up to 1.5 eV too narrow. We have tested no fluoride, whose gap may be several eV too narrow."], "caution": "Some of these results are doubtful; see the notes after them.", "values": {"magnetic_order": "antiferromagnetic", "kind_of_order_is_decided_in_this_method": true, "net_moment_μB_per_formula_unit": 0.0, "site_moments_μB": {"Ni1": [1.78, -1.78], "Ni2": [1.78, -1.78], "Ni3": [1.75, -1.75], "Ni4": [1.78, -1.78], "Ni5": [1.82, -1.82], "Ni6": [1.79, -1.79], "O1": [0.81, -0.81], "O2": [0.81, -0.81], "F3": [0.04, -0.04], "F4": [0.03, -0.03], "F5": [0.08, -0.08], "F7": [0.09, -0.09], "F9": [0.03, -0.03], "F10": [0.04, -0.04]}, "list_of_orders": [{"order": "spins opposed in none of the Ni1–Ni2 pairs at 2.98 Å, all of the Ni3–Ni4 pairs at 3.08 Å, all of the Ni2–Ni6 pairs at 3.09 Å, all of the Ni3–Ni5 pairs at 3.12 Å, none of the Ni2–Ni3 pairs at 3.63 Å, all at 3.65 Å, all of the Ni2–Ni5 pairs at 3.66 Å and all of the Ni4–Ni6 pairs at 3.66 Å", "energy_meV_per_magnetic_atom": -15.4}, {"order": "the ground state's order (spins opposed in none of the Ni1–Ni2 pairs at 2.98 Å, none of the Ni3–Ni4 pairs at 3.08 Å, all of the Ni2–Ni6 pairs at 3.09 Å, all of the Ni3–Ni5 pairs at 3.12 Å, none of the Ni2–Ni3 pairs at 3.63 Å, all at 3.65 Å, all of the Ni2–Ni5 pairs at 3.66 Å and all of the Ni4–Ni6 pairs at 3.66 Å)", "energy_meV_per_magnetic_atom": -15.2}, {"order": "spins opposed in none of the Ni1–Ni2 pairs at 2.98 Å, none of the Ni3–Ni4 pairs at 3.08 Å, all of the Ni2–Ni6 pairs at 3.09 Å, none of the Ni3–Ni5 pairs at 3.12 Å, all of the Ni2–Ni3 pairs at 3.63 Å, none at 3.65 Å, all of the Ni2–Ni5 pairs at 3.66 Å and all of the Ni4–Ni6 pairs at 3.66 Å", "energy_meV_per_magnetic_atom": -14.7}, {"order": "parallel spins", "energy_meV_per_magnetic_atom": 0}, {"order": "spins opposed in all of the Ni1–Ni2 pairs at 2.98 Å, none of the Ni3–Ni4 pairs at 3.08 Å, all of the Ni2–Ni6 pairs at 3.09 Å, all of the Ni3–Ni5 pairs at 3.12 Å, none of the Ni2–Ni3 pairs at 3.63 Å, all at 3.65 Å, all of the Ni2–Ni5 pairs at 3.66 Å and all of the Ni4–Ni6 pairs at 3.66 Å", "energy_meV_per_magnetic_atom": 1.5}]}, "structure": {"cell": {"a": 4.652, "b": 5.566, "c": 7.677, "alpha": 86.13, "beta": 90, "gamma": 90.03}, "sites": [["Ni", "1a", 0, 0, 0], ["Ni", "1a", 0, 0.6713, 0.3219], ["Ni", "1a", 0.5037, 0.4959, 0.9886], ["Ni", "1a", 0.512, 0.8402, 0.6576], ["Ni", "1a", 0.5253, 0.1594, 0.3291], ["Ni", "1a", 0.9984, 0.3237, 0.6537], ["O", "1a", 0.7041, 0.1272, 0.558], ["O", "1a", 0.8127, 0.961, 0.2259], ["F", "1a", 0.2026, 0.0323, 0.7651], ["F", "1a", 0.2043, 0.3657, 0.4215], ["F", "1a", 0.2064, 0.6982, 0.091], ["F", "1a", 0.3047, 0.8665, 0.4271], ["F", "1a", 0.3097, 0.5321, 0.7532], ["F", "1a", 0.3148, 0.1966, 0.0964], ["F", "1a", 0.704, 0.7953, 0.8912], ["F", "1a", 0.7044, 0.462, 0.2222], ["F", "1a", 0.8083, 0.6277, 0.5572], ["F", "1a", 0.8119, 0.2981, 0.8909]], "relaxed_in": "r²SCAN+U (U = 2.4 eV on Ni)", "starting_structure": "a calculated one from the Alexandria database"}, "ground_state": {"method": "r²SCAN+U", "program": "dft", "energy_above_hull_meV_per_atom": 68}, "notes_on_the_results": {"notes": ["By their coarse meshes of k-points, the list's energies can be several meV off.", "Spins are parallel out to 2.99 Å, and opposed in all of the Ni2–Ni6 pairs at 3.09 Å and in none of the Ni1–Ni6 pairs at 3.11 Å.", "This is the lowest state found from 47 collinear starts. The list's distances and energies, per Ni, are from rougher runs with fewer k-points, on the structure relaxed from parallel spins. With the two compared states relaxed and with the full k-points, this state lies 15.5 meV per Ni below parallel spins. The order that is lowest in the list ends 0.1 meV per Ni above this one. The list leaves out further states, from −14.3 up."]}}